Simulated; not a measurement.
{"defect": "a vacancy of O", "place": "7.6 Å from the electrode's outer plane at interface 1, in the monoclinic HfO₂", "stack": "monoclinic HfO₂(001) between TaN(001) electrodes", "series": ["A vacancy of O (3-fold in the interior), in a stack of monoclinic HfO₂(001) between TaN(001) electrodes, by its depth"], "model": "The clean cell has 310 atoms and an area of 132 Å², with sides of 11.5 and 11.6 Å. It repeats the electrode and the oxide with no vacuum, so it's a shorted capacitor with two interfaces, whose outer planes of metal are 19.0 Å apart. The electrode is 5 atomic planes of stoichiometric rock-salt TaN(001). It's strained by +3.4% and +2.0% in the plane, to fit the oxide, which has r²SCAN's lattice. The oxide has its exact formula, with no further oxygen for the electrode. From interface 1 to 2, its planes of 10 cations have 12, 18, 20, 20, 20, 19 and 11 O atoms before, between and after them. The electrode has drawn O outwards, so that the oxide's outer layers are rebuilt and have O vacancies of their own. The learned potential PET-MAD annealed its faces from 2200 K, with springs that kept the electrode whole and the layers from mixing. r²SCAN took the lowest of 2 such stacks, tried 28 local disturbances on it (none of the last round lowered it by over 0.06 eV), and relaxed its atoms and period. It is one model, and a real interface has many structures. ", "method": "Plane-wave PAW DFT, with waves that fade out about a cutoff of 510 eV and end at 561, a shifted 2×2×1 k-mesh and 0.2 eV of Gaussian smearing, extrapolated to none. The meta-GGA r²SCAN and the screened hybrid HSE06 each relaxed all the atoms, and the meta-GGA LAK is a single point on r²SCAN's structures. Each functional's last run had a search for lower electronic states, and a free spin unless a note says otherwise. A hybrid gives the oxide the widest gap of these, and is the least suited to the metal. The learned potential PET-MAD relaxed 9 starts at this site. r²SCAN relaxed 1 of the resulting forms and the unrelaxed site, and then the lowest with its ions moved as for a higher and a lower charge. HSE06 began from r²SCAN's lowest, from any near rival of another charge, from the unrelaxed site, and with those moves if a level lay near the Fermi level. Before r²SCAN's lowest form was chosen, another learned potential relaxed 64 distortions of the best so far, which gave no new form to try. The lattice is the clean stack's. Every formation energy includes r²SCAN's step to a 4×4×1 mesh, which is −0.00 eV. The oxide's band edges are its bulk's in the same functional, lined up by the potential at its inner atoms. The cell is neutral, so any charge on the defect comes from the electrodes, whose Fermi level sets it. Every value is for this cell's 7.5 × 10¹³ defects per cm², with no correction to a lone defect. Inside the oxide that density favours smaller charges, lowers a positive defect's levels and raises a negative one's. No value has vibrations or temperature.", "known_errors": "Against 10 measured barriers for electrons, in stacks with stoichiometric interfaces, HSE06 was 1.34 eV off on average (42% of their size), mostly too low. That failed our check, as it did no better between like cases than predicting no change. Against 8 measured barriers for electrons, in stacks with oxidised interfaces, HSE06 was 0.80 eV off on average (25% of their size), mostly too low. That failed our check, as it did no better between like cases than predicting no change. A defect's shift of the barrier had the measured sign in 9 of 9 cases in HSE06, as a median over sites, though 7 of those medians were under 0.1 eV. No formation energy or size of a shift was checked. Where this model's barriers differ from a real gate's, a defect inside the oxide can take another charge there, and its energy differs by about its charge times that. In r²SCAN, doubling the cell's area (at one k-point) lowered the formation energies of charged defects inside the oxide by 0.07 to 0.21 eV in HfO₂ (four cases, averaging 3.5% of their mean size) and by 0.4 to 0.5 eV in SiO₂ (three, 23%). It moved two in amorphous Al₂O₃ by −0.1 and +0.7 eV, the second of which had rebuilt the small cell's glass, and two at an interface by up to 0.06 eV. A harder search, from other random starts, agreed within 0.02 eV in 22 of 23 sampled cases, and lowered one O vacancy in a glass by 1.4 eV (23%). Both used only PET-MAD. Further starts from another learned potential lowered 5 of 50 cases by over 0.1 eV, by a median of 0.4 eV (19%) and up to 4.8, and the method says whether this case had those. No search annealed, so a lower form can still be missed, above all in a glass.", "notes": ["The clean oxide has filled states of its own in its gap, 0.5 eV under the Fermi level in r²SCAN.", "In HSE06, LAK and r²SCAN the program warned that some Bader basins are unstable, as they can be in a metal, so those atoms' charges are less sure."], "conventions": "A formation energy exchanges atoms with O₂ molecules. Edges and peaks count from the Fermi level, and the near atoms' places from the defect, with z rising through the oxide from interface 1 to 2. The barrier runs from the Fermi level to the oxide's conduction edge, and HSE06's is for its own relaxed stack. The bands' shift fades towards a far electrode because the two are shorted. A peak is one in the density of Kohn–Sham states on the oxide's atoms near the defect, between −5 and +2.8 eV, and isn't a charge transition level. An orbital of both spins that lay wholly on those atoms would count as two states. The defect's charge state counts from the clean site, and is inferred from the count of electrons, the spin and the electrode's gain of Bader electrons, where those agree. Other charge states are given if they were found within 0.7 eV in r²SCAN, or 0.35 in HSE06. The electrode's gain is a tenth to four fifths of the charge, since the oxide's polarisation offsets part of it, and its outer layer can take part. The energy of moving this site's O atom elsewhere is the vacancy's formation energy plus that of the O in its new place, in a separate cell with r²SCAN's structure, so the two don't interact. A negative scavenging energy means that the electrode's interior would take it. An O that is added at the interface often takes another's site and pushes that one along it or into the oxide, so its energy depends on this model's structure.", "the_site_in_the_clean_stack_in_r²SCAN": [{"atom": "O198", "bonds_angstrom": ["Hf 2.05", "Hf 2.06", "Hf 2.09"], "bader_charge": -1.34}], "formation_energy_eV": {"HSE06": 6.51, "LAK": 6.71, "r²SCAN": 6.79}, "inferred_charge_state": {"HSE06": "0", "LAK": "0", "r²SCAN": "0"}, "scavenging_energies_eV": {"between the electrode's inner atoms": {"HSE06": 4.45, "LAK": 4.58, "r²SCAN": 4.49}, "in a vacancy of N that the electrode already has": {"HSE06": 4.04, "LAK": 4.53, "r²SCAN": 4.08}}, "agreement_of_the_functionals": {"formation_energy": "the same sign in all, with a spread of 0.28 eV, or 4% of its mean size"}, "relaxed_structure": {"HSE06": {"bonds_angstrom": {"Hf208": {"O213": 2.05, "O193": 2.13, "O217": 2.13, "O187": 2.16, "O228": 2.17, "O222": 2.31}, "Hf203": {"O212": 2.04, "O183": 2.04, "O194": 2.14, "O219": 2.15, "O223": 2.28, "O189": 2.31}, "Hf177": {"O183": 2.01, "O168": 2.01, "O187": 2.1, "O162": 2.13, "O157": 2.33, "O192": 2.44}}, "distances_across_the_vacancy_angstrom": {"Hf203–Hf177": {"now": 3.21, "clean": 3.24}, "Hf208–Hf177": {"now": 3.29, "clean": 3.37}, "Hf208–Hf203": {"now": 3.84, "clean": 3.94}}, "largest_move_of_a_host_atom_angstrom": {"within 5 Å": 0.1, "beyond": 0.04}, "near_atoms_angstrom": {"Hf208": [0.5, -1.77, 0.7], "Hf203": [-0.89, 1.79, 0.34], "Hf177": [0.3, -1.82], "O187": [1.9, -1.34, -0.89], "O183": [0.12, 2.08, -1.41], "O228": [0.12, -0.73, 2.56], "O213": [-1.51, -2.02, 1.01], "O168": [-0.68, -0.44, -2.71], "O212": [0.83, 2.45, 1.21], "O219": [-2.2, 0.78, 1.72], "O189": [-2.61, 0.95, -0.95], "O192": [2.82, 1.22, -0.53], "O217": [2.36, -1.5, 1.71], "O193": [0.48, -3.45], "Hf174": [-2.68, -0.68, -2.32], "Hf234": [-1.88, -1.07, 2.91], "Hf201": [3.66, -0.45, 0.38], "O194": [-1.8, 3.47], "O157": [1.55, -1.16, -3.54], "O223": [-1.45, 3.24, 2.01], "O162": [2.35, 1.34, -3.05], "O222": [0.77, -3.7, 1.95]}}, "r²SCAN": {"bonds_angstrom": {"Hf208": {"O213": 2.05, "O193": 2.13, "O217": 2.14, "O187": 2.16, "O228": 2.17, "O222": 2.31}, "Hf203": {"O212": 2.04, "O183": 2.05, "O219": 2.15, "O194": 2.15, "O223": 2.28, "O189": 2.3}, "Hf177": {"O183": 2.01, "O168": 2.01, "O187": 2.11, "O162": 2.13, "O157": 2.33, "O192": 2.42}}, "distances_across_the_vacancy_angstrom": {"Hf203–Hf177": {"now": 3.22, "clean": 3.25}, "Hf208–Hf177": {"now": 3.29, "clean": 3.37}, "Hf208–Hf203": {"now": 3.84, "clean": 3.94}}, "largest_move_of_a_host_atom_angstrom": {"within 5 Å": 0.1, "beyond": 0.04}}}, "electrons": {"HSE06": {"oxide_edges_nearest_the_defect_in_the_clean_stack_eV": {"valence": -4.82}, "those_edges_as_the_layer_of_defects_shifts_them_eV": {"valence": -4.81}, "peaks_that_it_adds_in_that_gap": [{"eV": -1.53, "state": "filled", "states_on_the_near_atoms": 1.7, "mostly_on": ["Hf208", "Hf177", "Hf203"]}], "bader_electrons_gained_by_the_electrode": 0.0, "bader_charges": {"Hf208": 2.4, "Hf203": 2.45, "Hf177": 2.18}, "their_changes_from_the_clean_stack": {"Hf208": -0.37, "Hf203": -0.31, "Hf177": -0.58}, "spin_on_the_near_atoms_muB": 0.0, "shift_of_the_oxide's_bands_eV_by_distance_from_that_interface": {"4 Å": 0.0, "7 Å": 0.0, "10 Å": 0.0, "13 Å": 0.0, "15 Å": 0.0}}, "LAK": {"oxide_edges_nearest_the_defect_in_the_clean_stack_eV": {"valence": -4.19}, "those_edges_as_the_layer_of_defects_shifts_them_eV": {"valence": -4.19, "conduction": 0.61}, "peaks_that_it_adds_in_that_gap": [{"eV": -1.36, "state": "filled", "states_on_the_near_atoms": 1.7, "mostly_on": ["Hf208", "Hf177", "Hf203"]}], "bader_electrons_gained_by_the_electrode": 0.0, "bader_charges": {"Hf208": 2.39, "Hf203": 2.45, "Hf177": 2.18}, "their_changes_from_the_clean_stack": {"Hf208": -0.39, "Hf203": -0.32, "Hf177": -0.59}, "spin_on_the_near_atoms_muB": 0.0, "shift_of_the_oxide's_bands_eV_by_distance_from_that_interface": {"4 Å": -0.01, "7 Å": 0.0, "10 Å": -0.01, "13 Å": -0.01, "15 Å": -0.01}}, "r²SCAN": {"oxide_edges_nearest_the_defect_in_the_clean_stack_eV": {"valence": -4.01}, "those_edges_as_the_layer_of_defects_shifts_them_eV": {"valence": -4.02}, "peaks_that_it_adds_in_that_gap": [{"eV": -1.16, "state": "filled", "states_on_the_near_atoms": 1.7, "mostly_on": ["Hf208", "Hf177", "Hf203"]}], "bader_electrons_gained_by_the_electrode": 0.0, "bader_charges": {"Hf208": 2.34, "Hf203": 2.4, "Hf177": 2.17}, "their_changes_from_the_clean_stack": {"Hf208": -0.39, "Hf203": -0.32, "Hf177": -0.54}, "spin_on_the_near_atoms_muB": 0.0, "shift_of_the_oxide's_bands_eV_by_distance_from_that_interface": {"4 Å": -0.01, "7 Å": 0.0, "10 Å": -0.01, "13 Å": -0.01, "15 Å": -0.01}}}, "run_times": ["search of the defect's forms with the learned potential PET-MAD, 5 runs (309 to 311 atoms): 234 to 1,185 s each on 16 vCPUs (AMD EPYC).", "relaxation with r²SCAN (310 atoms): 14 s on one H200.", "single point with r²SCAN, 12 runs (309 to 311 atoms): 513 to 3,024 s each on 32 vCPUs (AMD EPYC, Intel Xeon).", "relaxation with r²SCAN, 26 runs (309 to 311 atoms): 378 to 2,208 s each on 32 vCPUs (AMD EPYC, Intel Xeon).", "relaxations with a learned potential, and not DFT, 5 runs (309 to 311 atoms): 12 to 17 s each on one shared H100.", "single point with HSE06, 7 runs (309 to 311 atoms): 273 to 397 s each on one H200.", "relaxation with HSE06, 4 runs (309 to 310 atoms): 76 to 264 s each on one H200.", "single point with LAK, 6 runs (309 to 311 atoms): 1,779 to 7,977 s each on 32 vCPUs (AMD EPYC, Intel Xeon).", "survey of an interstitial's places with the learned potential PET-MAD, 2 runs (311 atoms): 265 to 374 s each on 16 vCPUs (AMD EPYC).", "single point with PBEsol, 5 runs (309 to 311 atoms): 1,035 to 2,249 s each on 32 vCPUs (AMD EPYC, Intel Xeon)."]}